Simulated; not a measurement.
{"formula": "Y6Ni2Ru", "space_group": "Immm", "property": "Bader charges", "method": {"name": "r²SCAN, with Bader's analysis of the density", "program": "our DFT code", "known_error": "In our tests on over 100 crystals, our DFT code's and VASP's mean charges of an element differed by 0.01 e in the median, and by about 0.3 e at most, in perchlorates, where our DFT code's match a calculation with all the electrons."}, "notes": ["Sites are numbered by element in the order of the structure's list, and are given only where an element's atoms differ by 0.05 e or more.", "A Bader charge is not an oxidation state: in a salt it's usually smaller, and in an alloy it also counts how the atoms share the space.", "Our own script averages the atoms' charges, and gives any maximum of the density on a bond between two like atoms of a non-metal or metalloid to those atoms.", "Electrons between the atoms, as in an electride, count as an atom's unless the density has a maximum there."], "values": {"mean_charges_e": {"Y": 1.17, "Ni": -1.8, "Ru": -2.89}, "charges_of_unlike_sites_e": {"Y1": 1.2, "Y2": 1.14, "Y3": 1.17, "Ni1": -1.76, "Ni2": -1.84, "Ru1": -2.84, "Ru2": -2.94}, "mean_basin_volumes_Å3": {"Y": 19.8, "Ni": 25.4, "Ru": 38.8}, "electrons_outside_the_atoms_per_formula_unit": 0.53}, "structure": {"cell": {"a": 9.407, "b": 9.56, "c": 9.505}, "sites": [["Y", "8l", 0, 0.1887, 0.1728], ["Y", "8m", 0.3169, 0, 0.2679], ["Y", "8n", 0.3265, 0.2539, 0], ["Ni", "4e", 0.1597, 0, 0], ["Ni", "4i", 0, 0, 0.384], ["Ru", "2b", 0, 0.5, 0.5], ["Ru", "2d", 0.5, 0, 0.5]], "relaxed_in": "r²SCAN", "starting_structure": "a calculated one from the Alexandria database"}, "ground_state": {"method": "r²SCAN", "program": "our DFT code", "energy_above_hull_meV_per_atom": 48, "magnetic_order": "none"}, "notes_on_the_results": {"notes": ["The density has maxima away from the nuclei, whose 0.53 electrons per formula unit belong to no atom.", "The basins leave out 2% of the cell, where the density is under 0.001 electrons per bohr³ or belongs to no atom."]}, "run_times": {"this_property": ["Our DFT code, r²SCAN single point with Bader charges (18 atoms, 6×6×6 k-mesh): 47 s on 16 vCPUs (Intel Xeon)."]}}